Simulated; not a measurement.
{"material": "amorphous B₀.₅Ga₀.₅O₁.₂₉N₀.₁₄ on InGaP₂", "family": "amorphous insulators on silicon, germanium and other cubic channels", "design": {"channel": "InGaP2", "host": "Ga", "guest": "B", "share": 0.5, "nitrogen": 0.1}, "what": "one periodic stack of amorphous B₀.₅Ga₀.₅O₁.₂₉N₀.₁₄ and InGaP₂(001), with two interfaces", "formula": "Ga58In24B34N10O99P40", "method": "A stack is periodic, with two abrupt interfaces on InGaP₂(001), and has no native oxide, interlayer, hydrogen or fixed charge. Both of the channel's faces end in Ga and In. The insulator has just enough extra anions to take the electrons of the faces' cut bonds. The channel is an unstrained, ordered cell of eight atoms, and not a random alloy. The insulator was melted and quenched between the faces by the learned potential PET-MAD, with every mass set to 25 u, under restraints that keep the channel whole, its back bonds free of anions, the anions apart and the film unpolarised. Then r²SCAN relaxed it for up to about eight steps at one k-point, with the channel's inner planes held, and lined up the two sides by the potentials at their atoms. The insulator's edges are medians over 6 cells of the glass alone, which PET-MAD quenched and r²SCAN relaxed. They are from PBE0 with 1/ε∞ of exact exchange, in one snapshot of PET-MAD's zero-point and 300 K vibrations. The channel's edges are HSE06's at r²SCAN's lattice, with the valence edge raised as spin–orbit coupling raises r²SCAN's. The code is our DFT code, but for the channel's lattice and spin–orbit shift and the glass's ε∞, which are VASP's.", "check_against_measurements": {"summary": "This method failed its check, against internal photoemission from one group on 12 channels and photoemission from seven groups on silicon. Between channels, a change in the insulator's conduction edge over the channel's valence edge was 0.68 eV off (root mean square), where 0.5 was allowed and predicting no change gives 0.70. A change of insulator was 0.69 eV off for electrons, against 0.64, and 0.87 for holes, against 0.92. Without silica, both were about twice as far off as predicting no change. Against internal photoemission, the conduction edges of insulators other than silica lay 0.5 eV too low on silicon, on average, and 0.5 eV too high on germanium. Barriers for holes were 0.7 eV too high on average, and Al₂O₃'s and HfO₂'s on silicon 0.9 to 2.3 eV too high. Nine of the alloy channels weren't compared, SiGe among them. The channel's gap, which the barrier for electrons subtracts, is unchecked, as are the density, the permittivity and the bonds.", "properties": {}}, "caveats": ["The potential feels no long-range field, and it sets where the ions near the interface end up, and so the interface's dipole. Melting eight pairs again in r²SCAN moved their mean barriers by up to 0.7 eV, and the standard errors leave that out.", "A stack has a gap if r²SCAN gives it over 0.3 eV at its one k-point. The others are averaged in, and the mean is unsound if they are the majority.", "By our own rule, a cell is partly crystallised if its cations' strongest Bragg peak is over half a perfect crystal's. Glassy ones have 0.15 to 0.4 of it, and some lie between.", "The hybrid's gaps of these glasses can miss those of real films by about 2 eV either way. Silica's is 9.9 eV against a measured 8.9 (Afanas'ev and Stesmans, 2000)."], "this_stack": {"electron_barrier_ev": 1.607, "hole_barrier_ev": 2.971, "r2scan_gap_at_one_k_point_ev": 2.007}, "mean_of_all_stacks": {"electron_barrier_ev": 1.923, "hole_barrier_ev": 2.654, "percent_with_a_gap": 90.0}, "partly_crystallised": false, "strongest_bragg_peak_of_the_cations": 0.139, "mean_atom_of_the_channel_faces": {"bonds_to_insulator_anions": 2.312, "bonds_to_insulator_cations": 0.188, "bonds_along_the_face": 0.0, "share_with_under_four_bonds": 0.0}, "largest_force_left_ev_angstrom": 0.124, "quench_ps": 15.0, "structure_from_learned_potential": {"lattice_angstrom": [[11.355, 0.0, 0.0], [0.0, 11.355, 0.0], [0.0, 0.0, 32.519]], "sites_fractional": [["Ga", 0.0122, 0.9968, 0.4333], ["In", 0.2719, 0.2645, 0.4415], ["Ga", 0.9999, 0.4807, 0.4231], ["In", 0.2938, 0.7621, 0.4414], ["Ga", 0.5058, 0.989, 0.4277], ["In", 0.762, 0.2668, 0.4434], ["Ga", 0.4936, 0.486, 0.45], ["In", 0.7788, 0.7678, 0.4328], ["P", 0.128, 0.359, 0.3895], ["P", 0.3917, 0.1314, 0.3931], ["P", 0.1286, 0.8638, 0.3953], ["P", 0.3952, 0.6201, 0.3943], ["P", 0.6129, 0.3735, 0.3975], ["P", 0.8906, 0.1345, 0.3962], ["P", 0.6226, 0.8631, 0.3885], ["P", 0.8929, 0.6264, 0.3892], ["Ga", 0.9988, 0.2472, 0.3482], ["In", 0.2521, 0.002, 0.3506], ["Ga", 0.0085, 0.7542, 0.3481], ["In", 0.255, 0.5057, 0.3499], ["Ga", 0.5057, 0.2543, 0.3497], ["In", 0.7563, 0.0074, 0.3505], ["Ga", 0.4978, 0.7434, 0.3482], ["In", 0.7433, 0.4967, 0.3506], ["P", 0.1144, 0.125, 0.3055], ["P", 0.3856, 0.375, 0.3055], ["P", 0.1144, 0.625, 0.3055], ["P", 0.3856, 0.875, 0.3055], ["P", 0.6144, 0.125, 0.3055], ["P", 0.8856, 0.375, 0.3055], ["P", 0.6144, 0.625, 0.3055], ["P", 0.8856, 0.875, 0.3055], ["Ga", 0.0, 0.0, 0.2619], ["In", 0.25, 0.25, 0.2619], ["Ga", 0.0, 0.5, 0.2619], ["In", 0.25, 0.75, 0.2619], ["Ga", 0.5, 0.0, 0.2619], ["In", 0.75, 0.25, 0.2619], ["Ga", 0.5, 0.5, 0.2619], ["In", 0.75, 0.75, 0.2619], ["P", 0.1144, 0.375, 0.2182], ["P", 0.3856, 0.125, 0.2182], ["P", 0.1144, 0.875, 0.2182], ["P", 0.3856, 0.625, 0.2182], ["P", 0.6144, 0.375, 0.2182], ["P", 0.8856, 0.125, 0.2182], ["P", 0.6144, 0.875, 0.2182], ["P", 0.8856, 0.625, 0.2182], ["Ga", 0.0, 0.25, 0.1746], ["In", 0.25, 0.0, 0.1746], ["Ga", 0.0, 0.75, 0.1746], ["In", 0.25, 0.5, 0.1746], ["Ga", 0.5, 0.25, 0.1746], ["In", 0.75, 0.0, 0.1746], ["Ga", 0.5, 0.75, 0.1746], ["In", 0.75, 0.5, 0.1746], ["P", 0.1144, 0.125, 0.1309], ["P", 0.3856, 0.375, 0.1309], ["P", 0.1144, 0.625, 0.1309], ["P", 0.3856, 0.875, 0.1309], ["P", 0.6144, 0.125, 0.1309], ["P", 0.8856, 0.375, 0.1309], ["P", 0.6144, 0.625, 0.1309], ["P", 0.8856, 0.875, 0.1309], ["Ga", 0.998, 0.002, 0.0874], ["In", 0.2417, 0.2588, 0.0863], ["Ga", 0.9992, 0.5061, 0.0849], ["In", 0.2472, 0.7474, 0.0874], ["Ga", 0.501, 0.0004, 0.0899], ["In", 0.7506, 0.2516, 0.0873], ["Ga", 0.4977, 0.502, 0.0882], ["In", 0.7522, 0.7496, 0.0871], ["P", 0.1235, 0.3926, 0.0379], ["P", 0.3809, 0.1207, 0.0488], ["P", 0.1026, 0.8699, 0.0445], ["P", 0.3776, 0.6164, 0.0443], ["P", 0.6208, 0.387, 0.0454], ["P", 0.8823, 0.1255, 0.0414], ["P", 0.6183, 0.8848, 0.046], ["P", 0.875, 0.6219, 0.0415], ["Ga", 0.9818, 0.2761, 0.0056], ["In", 0.2661, 0.9697, 0.0096], ["Ga", 0.9749, 0.7552, 0.998], ["In", 0.2688, 0.506, 0.9842], ["Ga", 0.5044, 0.2504, 0.013], ["In", 0.7398, 0.007, 0.9952], ["Ga", 0.4994, 0.7489, 0.0102], ["In", 0.7337, 0.5057, 0.9909], ["O", 0.3936, 0.3434, 0.9836], ["Ga", 0.9114, 0.6082, 0.8025], ["B", 0.7138, 0.2111, 0.7756], ["O", 0.9729, 0.3533, 0.5235], ["B", 0.2854, 0.7726, 0.6308], ["O", 0.8907, 0.878, 0.973], ["O", 0.1595, 0.4502, 0.8758], ["B", 0.463, 0.7878, 0.7901], ["Ga", 0.6698, 0.4037, 0.7155], ["O", 0.8081, 0.4737, 0.6932], ["O", 0.5295, 0.1675, 0.6312], ["Ga", 0.3856, 0.3658, 0.7161], ["Ga", 0.8637, 0.7276, 0.7056], ["Ga", 0.5131, 0.8348, 0.6009], ["O", 0.324, 0.4368, 0.4606], ["O", 0.4089, 0.8965, 0.4616], ["O", 0.4773, 0.244, 0.6965], ["O", 0.6878, 0.9388, 0.8475], ["O", 0.9372, 0.6119, 0.8616], ["B", 0.1628, 0.1749, 0.6802], ["Ga", 0.7067, 0.7705, 0.7765], ["O", 0.8701, 0.3757, 0.98], ["Ga", 0.1525, 0.9324, 0.6815], ["O", 0.0806, 0.93, 0.733], ["O", 0.2999, 0.3091, 0.7586], ["O", 0.2297, 0.3097, 0.6753], ["B", 0.5523, 0.0496, 0.6436], ["B", 0.1609, 0.6924, 0.9341], ["Ga", 0.8181, 0.2126, 0.5433], ["O", 0.7038, 0.4859, 0.6124], ["Ga", 0.5269, 0.1057, 0.724], ["O", 0.2784, 0.6672, 0.4994], ["O", 0.3071, 0.5113, 0.7106], ["O", 0.5679, 0.3002, 0.5588], ["O", 0.2271, 0.4961, 0.5492], ["B", 0.2858, 0.2248, 0.7863], ["O", 0.3984, 0.2035, 0.8126], ["Ga", 0.5765, 0.4711, 0.8837], ["O", 0.8902, 0.4064, 0.4573], ["Ga", 0.3985, 0.9368, 0.9333], ["O", 0.6601, 0.1283, 0.7536], ["O", 0.2666, 0.6829, 0.6034], ["O", 0.6316, 0.1847, 0.9052], ["Ga", 0.9702, 0.894, 0.7744], ["O", 0.7345, 0.4375, 0.859], ["O", 0.4796, 0.3742, 0.6387], ["Ga", 0.7523, 0.64, 0.6001], ["O", 0.5182, 0.0387, 0.8283], ["O", 0.6547, 0.6231, 0.8872], ["B", 0.21, 0.2841, 0.6327], ["B", 0.5365, 0.278, 0.6573], ["N", 0.59, 0.9837, 0.6071], ["Ga", 0.0712, 0.1181, 0.8325], ["N", 0.4625, 0.7862, 0.5466], ["N", 0.0092, 0.4074, 0.7114], ["Ga", 0.1546, 0.475, 0.6958], ["O", 0.1104, 0.0372, 0.4749], ["O", 0.3756, 0.8518, 0.6291], ["Ga", 0.4429, 0.6064, 0.7214], ["B", 0.0864, 0.0842, 0.6134], ["Ga", 0.339, 0.656, 0.5556], ["O", 0.0589, 0.5088, 0.4777], ["B", 0.9038, 0.338, 0.9391], ["O", 0.7107, 0.6413, 0.544], ["Ga", 0.988, 0.765, 0.8693], ["O", 0.4213, 0.0594, 0.7624], ["O", 0.3848, 0.6903, 0.8725], ["O", 0.7266, 0.3321, 0.7621], ["O", 0.941, 0.4404, 0.8106], ["Ga", 0.1705, 0.9392, 0.9025], ["O", 0.756, 0.631, 0.7928], ["O", 0.7642, 0.2002, 0.8133], ["N", 0.0545, 0.0237, 0.8795], ["O", 0.4338, 0.5163, 0.9078], ["O", 0.5241, 0.463, 0.7277], ["O", 0.5254, 0.0243, 0.9207], ["O", 0.7028, 0.8745, 0.9373], ["Ga", 0.2159, 0.5166, 0.4929], ["O", 0.5846, 0.1518, 0.9763], ["Ga", 0.8512, 0.9014, 0.5099], ["B", 0.8398, 0.8922, 0.9326], ["Ga", 0.9372, 0.8568, 0.6135], ["O", 0.0569, 0.9792, 0.6331], ["O", 0.4268, 0.2105, 0.9276], ["B", 0.7206, 0.0081, 0.6033], ["B", 0.2106, 0.0624, 0.4968], ["N", 0.709, 0.254, 0.5046], ["O", 0.6269, 0.0355, 0.4619], ["B", 0.5356, 0.1487, 0.9346], ["O", 0.8099, 0.617, 0.946], ["B", 0.3611, 0.7984, 0.8575], ["O", 0.6621, 0.3037, 0.6686], ["B", 0.6147, 0.7064, 0.6678], ["B", 0.5944, 0.9446, 0.8216], ["O", 0.8046, 0.9453, 0.6206], ["O", 0.8745, 0.829, 0.899], ["O", 0.5033, 0.6788, 0.6772], ["Ga", 0.9565, 0.1356, 0.907], ["B", 0.6981, 0.2824, 0.9186], ["O", 0.2434, 0.3611, 0.6032], ["B", 0.9438, 0.4493, 0.4954], ["O", 0.2549, 0.9786, 0.5242], ["Ga", 0.7966, 0.3665, 0.6394], ["Ga", 0.6779, 0.7113, 0.9336], ["O", 0.3274, 0.8912, 0.8839], ["O", 0.0874, 0.6816, 0.9669], ["O", 0.9628, 0.9149, 0.5542], ["O", 0.0542, 0.4261, 0.5867], ["B", 0.9788, 0.0361, 0.55], ["O", 0.8153, 0.2597, 0.92], ["O", 0.4415, 0.6936, 0.7667], ["O", 0.252, 0.0042, 0.9466], ["B", 0.4178, 0.2986, 0.8433], ["Ga", 0.5575, 0.6605, 0.523], ["O", 0.3099, 0.3199, 0.859], ["B", 0.246, 0.3784, 0.8877], ["O", 0.8702, 0.5329, 0.5173], ["O", 0.1285, 0.7735, 0.9012], ["O", 0.0586, 0.1976, 0.7052], ["B", 0.6231, 0.0112, 0.5024], ["O", 0.8269, 0.0293, 0.9257], ["Ga", 0.7984, 0.3575, 0.8171], ["Ga", 0.5682, 0.1369, 0.5728], ["B", 0.9673, 0.3724, 0.5653], ["B", 0.9833, 0.2938, 0.6934], ["Ga", 0.6802, 0.0151, 0.8961], ["B", 0.0935, 0.7115, 0.6658], ["O", 0.7339, 0.1195, 0.5841], ["O", 0.5493, 0.0076, 0.6814], ["O", 0.7068, 0.7065, 0.6949], ["Ga", 0.0141, 0.4026, 0.8623], ["Ga", 0.1086, 0.0883, 0.75], ["O", 0.0026, 0.248, 0.9474], ["O", 0.2197, 0.0785, 0.6989], ["O", 0.9806, 0.0487, 0.7892], ["O", 0.9924, 0.7689, 0.8108], ["B", 0.6061, 0.3179, 0.5157], ["O", 0.9066, 0.0884, 0.5221], ["O", 0.8859, 0.9129, 0.4551], ["O", 0.836, 0.8368, 0.748], ["O", 0.9818, 0.7764, 0.6698], ["N", 0.195, 0.7862, 0.6626], ["O", 0.9302, 0.599, 0.7347], ["O", 0.0481, 0.1047, 0.5742], ["O", 0.5937, 0.6565, 0.978], ["O", 0.2666, 0.1686, 0.4936], ["O", 0.2668, 0.3527, 0.9292], ["Ga", 0.8146, 0.5475, 0.8931], ["N", 0.5743, 0.8523, 0.7912], ["B", 0.1743, 0.4295, 0.5784], ["O", 0.4004, 0.8524, 0.9809], ["O", 0.0897, 0.5938, 0.6659], ["O", 0.5643, 0.624, 0.4695], ["B", 0.3625, 0.6112, 0.9047], ["O", 0.4799, 0.5569, 0.5618], ["O", 0.9873, 0.2397, 0.8594], ["B", 0.4491, 0.0933, 0.8006], ["O", 0.5208, 0.05, 0.5253], ["O", 0.5385, 0.3873, 0.4931], ["O", 0.6465, 0.3848, 0.9311], ["O", 0.9032, 0.2685, 0.6648], ["B", 0.3671, 0.2994, 0.9455], ["Ga", 0.4022, 0.9231, 0.5186], ["O", 0.9324, 0.4315, 0.9114], ["O", 0.6326, 0.7316, 0.6253], ["O", 0.8924, 0.7087, 0.5979], ["Ga", 0.5442, 0.4382, 0.5931], ["B", 0.9166, 0.4925, 0.7135], ["O", 0.7009, 0.9435, 0.5236], ["N", 0.1882, 0.1535, 0.7942], ["O", 0.8691, 0.3244, 0.5844], ["O", 0.8319, 0.7331, 0.4951], ["N", 0.1519, 0.1734, 0.6343], ["O", 0.3773, 0.8275, 0.8178], ["B", 0.8095, 0.6333, 0.5176], ["O", 0.5183, 0.3532, 0.8472], ["N", 0.2674, 0.6268, 0.9338]]}, "structure_after_r2scan": {"lattice_angstrom": [[11.355, 0.0, 0.0], [0.0, 11.355, 0.0], [0.0, 0.0, 32.519]], "sites_fractional": [["Ga", 0.0058, 0.9965, 0.434], ["In", 0.2688, 0.264, 0.4409], ["Ga", 0.994, 0.481, 0.423], ["In", 0.2875, 0.7631, 0.4411], ["Ga", 0.5016, 0.9896, 0.4269], ["In", 0.7564, 0.2661, 0.443], ["Ga", 0.488, 0.489, 0.448], ["In", 0.7716, 0.7651, 0.4332], ["P", 0.1232, 0.3589, 0.3896], ["P", 0.3896, 0.1332, 0.3927], ["P", 0.1246, 0.8649, 0.3957], ["P", 0.3916, 0.622, 0.3939], ["P", 0.6098, 0.3736, 0.3967], ["P", 0.8884, 0.1354, 0.3963], ["P", 0.619, 0.8625, 0.3884], ["P", 0.8902, 0.6283, 0.3892], ["Ga", 0.9972, 0.2465, 0.3479], ["In", 0.2507, 0.0012, 0.3507], ["Ga", 0.0072, 0.7537, 0.348], ["In", 0.2528, 0.5035, 0.3501], ["Ga", 0.5052, 0.2541, 0.349], ["In", 0.7551, 0.0061, 0.3509], ["Ga", 0.4965, 0.7429, 0.3478], ["In", 0.7431, 0.4958, 0.3505], ["P", 0.1144, 0.125, 0.3055], ["P", 0.3856, 0.375, 0.3055], ["P", 0.1144, 0.625, 0.3055], ["P", 0.3856, 0.875, 0.3055], ["P", 0.6144, 0.125, 0.3055], ["P", 0.8856, 0.375, 0.3055], ["P", 0.6144, 0.625, 0.3055], ["P", 0.8856, 0.875, 0.3055], ["Ga", 0.0, 0.0, 0.2619], ["In", 0.25, 0.25, 0.2619], ["Ga", 0.0, 0.5, 0.2619], ["In", 0.25, 0.75, 0.2619], ["Ga", 0.5, 0.0, 0.2619], ["In", 0.75, 0.25, 0.2619], ["Ga", 0.5, 0.5, 0.2619], ["In", 0.75, 0.75, 0.2619], ["P", 0.1144, 0.375, 0.2182], ["P", 0.3856, 0.125, 0.2182], ["P", 0.1144, 0.875, 0.2182], ["P", 0.3856, 0.625, 0.2182], ["P", 0.6144, 0.375, 0.2182], ["P", 0.8856, 0.125, 0.2182], ["P", 0.6144, 0.875, 0.2182], ["P", 0.8856, 0.625, 0.2182], ["Ga", 0.0, 0.25, 0.1746], ["In", 0.25, 0.0, 0.1746], ["Ga", 0.0, 0.75, 0.1746], ["In", 0.25, 0.5, 0.1746], ["Ga", 0.5, 0.25, 0.1746], ["In", 0.75, 0.0, 0.1746], ["Ga", 0.5, 0.75, 0.1746], ["In", 0.75, 0.5, 0.1746], ["P", 0.1144, 0.125, 0.1309], ["P", 0.3856, 0.375, 0.1309], ["P", 0.1144, 0.625, 0.1309], ["P", 0.3856, 0.875, 0.1309], ["P", 0.6144, 0.125, 0.1309], ["P", 0.8856, 0.375, 0.1309], ["P", 0.6144, 0.625, 0.1309], ["P", 0.8856, 0.875, 0.1309], ["Ga", 0.9968, 0.0021, 0.0874], ["In", 0.2409, 0.2594, 0.0863], ["Ga", 0.9991, 0.5048, 0.0851], ["In", 0.2456, 0.7482, 0.0873], ["Ga", 0.4999, 0.001, 0.0898], ["In", 0.7497, 0.2517, 0.087], ["Ga", 0.4964, 0.5019, 0.0882], ["In", 0.7501, 0.7514, 0.0873], ["P", 0.1208, 0.3912, 0.0373], ["P", 0.3786, 0.1204, 0.0484], ["P", 0.0982, 0.8682, 0.0442], ["P", 0.3738, 0.614, 0.0442], ["P", 0.6164, 0.3846, 0.0448], ["P", 0.88, 0.1231, 0.041], ["P", 0.6161, 0.8852, 0.0455], ["P", 0.8734, 0.6211, 0.0424], ["Ga", 0.9777, 0.2743, 0.005], ["In", 0.2624, 0.9691, 0.01], ["Ga", 0.9697, 0.7534, 0.998], ["In", 0.2646, 0.5033, 0.9842], ["Ga", 0.4998, 0.2493, 0.0112], ["In", 0.7361, 0.0071, 0.9944], ["Ga", 0.4962, 0.7475, 0.0111], ["In", 0.7332, 0.5063, 0.9929], ["O", 0.3868, 0.3412, 0.9823], ["Ga", 0.899, 0.6025, 0.8029], ["B", 0.6999, 0.214, 0.7717], ["O", 0.9603, 0.3528, 0.5232], ["B", 0.2713, 0.7655, 0.6287], ["O", 0.882, 0.8728, 0.9725], ["O", 0.1475, 0.4395, 0.8746], ["B", 0.4507, 0.7856, 0.7902], ["Ga", 0.6513, 0.4056, 0.7129], ["O", 0.7946, 0.4698, 0.6906], ["O", 0.5137, 0.1688, 0.6283], ["Ga", 0.3615, 0.3683, 0.7107], ["Ga", 0.848, 0.7237, 0.7052], ["Ga", 0.4984, 0.8338, 0.6003], ["O", 0.3165, 0.438, 0.4585], ["O", 0.403, 0.8977, 0.4606], ["O", 0.4575, 0.2453, 0.693], ["O", 0.6763, 0.9377, 0.8466], ["O", 0.9249, 0.6054, 0.8616], ["B", 0.1339, 0.1472, 0.6802], ["Ga", 0.6917, 0.7645, 0.7775], ["O", 0.8628, 0.3713, 0.98], ["Ga", 0.1283, 0.915, 0.6812], ["O", 0.063, 0.9175, 0.7334], ["O", 0.2842, 0.2993, 0.7537], ["O", 0.2223, 0.3424, 0.6682], ["B", 0.536, 0.0508, 0.6411], ["B", 0.1515, 0.6864, 0.9341], ["Ga", 0.8079, 0.2141, 0.5431], ["O", 0.6919, 0.4842, 0.611], ["Ga", 0.5105, 0.1093, 0.7211], ["O", 0.2706, 0.6657, 0.4981], ["O", 0.286, 0.5186, 0.7129], ["O", 0.5572, 0.302, 0.5566], ["O", 0.2203, 0.4884, 0.547], ["B", 0.2743, 0.2205, 0.7832], ["O", 0.3896, 0.2046, 0.809], ["Ga", 0.5658, 0.4655, 0.8833], ["O", 0.8819, 0.4072, 0.4565], ["Ga", 0.3902, 0.93, 0.9335], ["O", 0.6465, 0.1335, 0.7486], ["O", 0.2591, 0.6733, 0.602], ["O", 0.6221, 0.1784, 0.9038], ["Ga", 0.9538, 0.8856, 0.7753], ["O", 0.7234, 0.4323, 0.8581], ["O", 0.4657, 0.3761, 0.6357], ["Ga", 0.7387, 0.6392, 0.6001], ["O", 0.5061, 0.0386, 0.8268], ["O", 0.6443, 0.6173, 0.8877], ["B", 0.198, 0.2833, 0.6315], ["B", 0.5197, 0.279, 0.6547], ["N", 0.575, 0.984, 0.605], ["Ga", 0.0647, 0.1121, 0.833], ["N", 0.4537, 0.7863, 0.5455], ["N", 0.9962, 0.4049, 0.7096], ["Ga", 0.1398, 0.4751, 0.6915], ["O", 0.0966, 0.0269, 0.4787], ["O", 0.3582, 0.8486, 0.6274], ["Ga", 0.4244, 0.6068, 0.7211], ["B", 0.0779, 0.0821, 0.6133], ["Ga", 0.3311, 0.6557, 0.5537], ["O", 0.0504, 0.5083, 0.4776], ["B", 0.8937, 0.3316, 0.9389], ["O", 0.7018, 0.6424, 0.5438], ["Ga", 0.9777, 0.7573, 0.8695], ["O", 0.4111, 0.0565, 0.7604], ["O", 0.3696, 0.6797, 0.87], ["O", 0.7075, 0.3374, 0.7601], ["O", 0.9289, 0.4356, 0.8098], ["Ga", 0.1624, 0.9324, 0.9029], ["O", 0.7437, 0.6252, 0.7928], ["O", 0.7543, 0.1996, 0.8084], ["N", 0.047, 0.0175, 0.8799], ["O", 0.4238, 0.5109, 0.9077], ["O", 0.5045, 0.4624, 0.7236], ["O", 0.5159, 0.0184, 0.9204], ["O", 0.6939, 0.8685, 0.9366], ["Ga", 0.2085, 0.5147, 0.4916], ["O", 0.5789, 0.1476, 0.9752], ["Ga", 0.8432, 0.9034, 0.5091], ["B", 0.8299, 0.8858, 0.9321], ["Ga", 0.9217, 0.8584, 0.6114], ["O", 0.0422, 0.9784, 0.6329], ["O", 0.4178, 0.2044, 0.9274], ["B", 0.7056, 0.0086, 0.6017], ["B", 0.201, 0.0578, 0.4973], ["N", 0.7005, 0.2553, 0.5039], ["O", 0.6226, 0.0394, 0.4606], ["B", 0.5271, 0.1431, 0.9337], ["O", 0.8027, 0.6124, 0.9455], ["B", 0.3489, 0.7905, 0.857], ["O", 0.6459, 0.3027, 0.6667], ["B", 0.598, 0.7054, 0.6675], ["B", 0.5821, 0.9435, 0.821], ["O", 0.7886, 0.9446, 0.6191], ["O", 0.8638, 0.8237, 0.8981], ["O", 0.4861, 0.6839, 0.6778], ["Ga", 0.9469, 0.1293, 0.9068], ["B", 0.6879, 0.2762, 0.9176], ["O", 0.2276, 0.3336, 0.5949], ["B", 0.934, 0.4494, 0.4949], ["O", 0.2497, 0.9771, 0.5248], ["Ga", 0.7839, 0.3625, 0.6392], ["Ga", 0.6696, 0.7055, 0.9339], ["O", 0.3183, 0.8807, 0.8848], ["O", 0.0802, 0.6758, 0.9673], ["O", 0.9538, 0.9163, 0.5538], ["O", 0.0462, 0.4262, 0.5855], ["B", 0.9723, 0.0375, 0.5496], ["O", 0.805, 0.2527, 0.9204], ["O", 0.4319, 0.6897, 0.7673], ["O", 0.2438, 0.9974, 0.9468], ["B", 0.4063, 0.2955, 0.8412], ["Ga", 0.5502, 0.663, 0.5218], ["O", 0.2991, 0.3098, 0.8582], ["B", 0.2345, 0.3685, 0.8869], ["O", 0.8609, 0.5336, 0.5166], ["O", 0.1173, 0.7673, 0.9016], ["O", 0.0486, 0.1945, 0.7058], ["B", 0.6165, 0.0146, 0.501], ["O", 0.818, 0.0237, 0.9254], ["Ga", 0.783, 0.3573, 0.8146], ["Ga", 0.5557, 0.1396, 0.5708], ["B", 0.9574, 0.3732, 0.565], ["B", 0.9713, 0.2908, 0.6927], ["Ga", 0.6703, 0.0085, 0.8961], ["B", 0.0736, 0.7045, 0.6622], ["O", 0.7205, 0.1208, 0.5834], ["O", 0.5306, 0.0093, 0.6789], ["O", 0.6914, 0.7026, 0.6941], ["Ga", 0.001, 0.3944, 0.8615], ["Ga", 0.0985, 0.074, 0.7516], ["O", 0.9932, 0.2425, 0.947], ["O", 0.1973, 0.0603, 0.6987], ["O", 0.9722, 0.0387, 0.7906], ["O", 0.98, 0.7604, 0.8107], ["B", 0.5966, 0.3189, 0.5137], ["O", 0.8979, 0.0909, 0.5228], ["O", 0.8767, 0.9135, 0.4542], ["O", 0.8201, 0.8312, 0.7482], ["O", 0.9661, 0.7753, 0.6692], ["N", 0.177, 0.776, 0.6592], ["O", 0.9145, 0.5943, 0.7332], ["O", 0.0449, 0.1037, 0.5738], ["O", 0.5903, 0.6535, 0.9794], ["O", 0.2551, 0.1637, 0.4915], ["O", 0.2567, 0.3449, 0.9284], ["Ga", 0.8031, 0.5403, 0.8932], ["N", 0.5614, 0.8496, 0.7915], ["B", 0.1657, 0.4188, 0.5748], ["O", 0.3959, 0.8504, 0.982], ["O", 0.065, 0.5879, 0.6614], ["O", 0.562, 0.6253, 0.4686], ["B", 0.3513, 0.6042, 0.9035], ["O", 0.4714, 0.5569, 0.5591], ["O", 0.9773, 0.2316, 0.8591], ["B", 0.4389, 0.0924, 0.7984], ["O", 0.5125, 0.0527, 0.5231], ["O", 0.5288, 0.3859, 0.4904], ["O", 0.6358, 0.3783, 0.9296], ["O", 0.8895, 0.262, 0.6652], ["B", 0.3582, 0.2944, 0.9447], ["Ga", 0.3966, 0.9235, 0.5176], ["O", 0.9209, 0.4243, 0.9107], ["O", 0.6164, 0.7289, 0.6249], ["O", 0.8781, 0.71, 0.5968], ["Ga", 0.5343, 0.4389, 0.5906], ["B", 0.9028, 0.4886, 0.7115], ["O", 0.6923, 0.9451, 0.5224], ["N", 0.1794, 0.1469, 0.7936], ["O", 0.86, 0.3243, 0.5847], ["O", 0.8245, 0.7349, 0.4957], ["N", 0.1417, 0.1703, 0.6366], ["O", 0.3637, 0.8245, 0.8176], ["B", 0.8016, 0.6348, 0.5179], ["O", 0.5055, 0.3524, 0.8454], ["N", 0.2581, 0.6211, 0.9333]]}, "definitions": "The barrier for holes is the channel's valence edge less the insulator's, and that for electrons is the insulator's conduction edge less the channel's. By our own rule, the glass's valence edge passes over one filled level for every 20 anions, which in oxides usually puts it 0.2 to 0.7 eV under the highest, and with nitrogen can put it further. Its conduction edge passes over up to as many empty levels that are spread over fewer than ten atoms.", "run_times": ["r²SCAN and HSE06 on the channel's crystal in our DFT code (8 atoms): 85 s on 16 vCPUs (Intel Xeon).", "melt, quench and vibrations of the glass with PET-MAD, 6 runs (131 atoms): 3,171 to 3,318 s each on 4 vCPUs (AMD EPYC).", "r²SCAN relaxation of the glass in our DFT code, 6 runs (131 atoms): 313 to 1,326 s each on 16 vCPUs (Intel Xeon).", "levels of the glass in our DFT code, once with HSE06 and twice with dielectric-dependent PBE0, 6 runs (131 atoms): 345 to 1,066 s each on 16 vCPUs (AMD EPYC, Intel Xeon).", "melt and quench of the insulator on the channel with PET-MAD, 10 runs (265 atoms): 756 to 1,950 s each on 16 vCPUs (AMD EPYC, Intel Xeon).", "r²SCAN relaxation of the stack in our DFT code, 10 runs (265 atoms): 202 to 1,606 s each on 16 vCPUs (AMD EPYC, Intel Xeon)."]}